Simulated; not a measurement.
{"formula": "Ag3RhF8", "space_group": "C222", "property": "orbital make-up of the electronic states", "method": {"name": "r²SCAN, with Löwdin's projections of the states", "program": "our DFT code", "known_error": "In our tests on 61 crystals, our DFT code and VASP agreed within 0.05 eV on a centre and 1 point on a share nine times in ten, but another choice of orbitals often changes a share by 10 to 60% of itself, and typically moves a centre by 0.1 eV, or by 0.3 for an early metal's d and 0.7 for a metal's p."}, "notes": ["Our DFT code projects the states on free atoms' orbitals, made orthogonal by Löwdin's method, and our own script averages over energy, so counts and shares are approximate.", "A shell's centre is the mean energy of the middle 80% of its filled states, over all its element's atoms, and its marks are the means around their 10% and 90% points. Its count includes its share of the bonds, so a formally empty shell has one too.", "What a shell has below the lowest energy that is counted, as in the 2s bands of N, O and F, is left out, so its count can be short.", "Energies are from the Fermi level, and states are counted down to −12 eV. A shell may have gaps between its marks, so its centre is a mean and needn't be a level. Weight in a distant band can pull a mark far out, and the centre too.", "Densities of states are of both spins, and are converged to about 5%, except beside narrow peaks and in dips. Those at the Fermi level are averaged over about 0.1 eV, so beside a steep edge they take in its tail.", "The rest of the states lies in shells that aren't named, such as most elements' outer s, or in no orbital, as between the atoms. Most metals' empty p shells aren't projected on, so their neighbours' counts and shares take in part of that weight.", "The remaining notes are on the crystal's structure and ground state.", "Without a U, r²SCAN can turn an insulating oxide or halide with moments into a metal.", "r²SCAN can give a metal moments that are too large, or that the real one lacks, and can choose the wrong order."], "caution": "The crystal's structure or ground state is in some doubt; see the notes after the results.", "structure": {"cell": {"a": 5.537, "b": 10.596, "c": 6.777}, "sites": [["Ag", "2a", 0, 0, 0], ["Ag", "4k", 0.25, 0.25, 0.7527], ["Rh", "2d", 0, 0, 0.5], ["F", "4g", 0, 0.1983, 0], ["F", "4h", 0, 0.1849, 0.5], ["F", "8l", 0.2356, 0.0053, 0.7112]], "relaxed_in": "r²SCAN", "starting_structure": "a calculated one from the Alexandria database"}, "values": {"filled_shells": {"Ag 4d": {"electrons_per_atom": 9.6, "centre_eV": -1.99, "lower_mark_eV": -4.6, "upper_mark_eV": -0.9}, "Rh 4d": {"electrons_per_atom": 6.9, "centre_eV": -2.52, "lower_mark_eV": -6.2, "upper_mark_eV": -0.2}, "F 2p": {"electrons_per_atom": 5.6, "centre_eV": -4.22, "lower_mark_eV": -5.9, "upper_mark_eV": -1.7}}, "states_at_the_fermi_level_per_eV_per_atom": 0.25, "mean_states_per_eV_per_atom_in_ranges_from_the_fermi_level": {"−1.5 to 0 eV": 0.96, "−0.3 to 0 eV": 0.9, "0 to 0.3 eV": 0.2, "0 to 1.5 eV": 0.11}, "shares_at_the_fermi_level_percent": {"Rh 4d": 42, "F 2p": 33, "Ag 4d": 23, "the rest": 2}, "states_at_the_fermi_level_per_eV_per_atom_of_its_element": {"Ag 4d": 0.23, "Rh 4d": 1.27, "F 2p": 0.12}}, "ground_state": {"method": "r²SCAN", "program": "our DFT code", "energy_above_hull_meV_per_atom": 42, "magnetic_order": "antiferromagnetic", "kind_of_order_is_decided_in_this_method": false}, "notes_on_the_results": {"notes": ["Within 1.5 eV of the Fermi level the density of states, per eV and atom and averaged over about 0.1 eV, is highest (1.48) at −1.45 eV. It stays above half of that from −2.38 to −0.83 eV, which reaches beyond those 1.5 eV. Within 1.5 eV of the Fermi level it is lowest (0.000) at the upper end of that range.", "The remaining notes are on the crystal's structure and ground state.", "The magnetic order is undecided, since the lowest states are too close to rank with confidence.", "In its magnetic order, a distortion strains the crystal by up to 0.9% and shifts atoms by up to 0.05 Å, which is averaged out in the structure that is given."]}, "run_times": {"this_property": ["Our DFT code, r²SCAN single point with density of states (24 atoms, 175 k-points, 1,053-point k-mesh for the density of states, spin-polarised): 7.7 min on 16 vCPUs (AMD EPYC)."]}}